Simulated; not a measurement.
{"formula": "WS2", "space_group": "R3m", "property": "dielectric response", "method": {"name": "r²SCAN perturbation theory for the field, and r²SCAN+rVV10 finite displacements for the vibrations, at 0 K", "program": "dft", "known_error": "In our tests against measurements, in r²SCAN, electronic permittivities over 5, in transition metals' compounds, were typically 16% too high (12 crystals), and static ones under 20 in those compounds were 13% off (10, mostly measured at room temperature)."}, "notes": ["In our tests on crystals that have gaps under 1.5 eV and no Pb or Bi, the electronic permittivity was up to 40% off.", "The indices and the reflectance, at normal incidence, hold well below the gap and above the vibrations, and the polarisability is by Clausius and Mossotti's relation. A single permittivity is a mean over directions, and the single index and the reflectance follow from the mean electronic permittivity. The principal indices are listed lowest first, and the birefringence is their spread.", "Tensors have x along a and y in the plane of a and b, and a Born tensor is that of the atom at its site's listed position, with a row for each direction of the field. An element's sites are numbered in the structure's order.", "The listed frequencies are harmonic, at Γ and transverse, with each degenerate set given once. Stability away from Γ wasn't calculated.", "The static permittivity is for a cell that keeps its shape, so it leaves out any part from a piezoelectric strain.", "The values leave out spin–orbit coupling.", "The remaining notes are on the crystal's structure and ground state.", "The gap in r²SCAN+rVV10 is typically 20 to 30% too narrow, by our tests.", "With spin–orbit coupling a gap in r²SCAN+rVV10 is usually too narrow, so it needn't be nearer the real one than the gap without."], "values": {"static_permittivity": 10.7, "electronic_permittivity": 10.7, "ionic_permittivity": 0.02, "refractive_index": 3.27, "principal_refractive_indices": [2.342, 3.649, 3.649], "birefringence": 1.307, "reflectance_below_the_gap": 0.283, "electronic_polarisability_Å3_per_formula_unit": 9.91, "static_permittivity_tensor": [[13.3, 0, 0], [0, 13.3, 0], [0, 0, 5.5]], "electronic_permittivity_tensor": [[13.3, 0, 0], [0, 13.3, 0], [0, 0, 5.49]], "born_charges_e": [{"site": "W", "mean": -0.37, "tensor": [[-0.39, 0, 0], [0, -0.39, 0], [0, 0, -0.33]]}, {"site": "S1", "mean": 0.2}, {"site": "S2", "mean": 0.17, "tensor": [[0.19, 0, 0], [0, 0.19, 0], [0, 0, 0.14]]}], "infrared_active_frequencies_cm-1": [299, 356, 427, 438], "permittivity_that_each_adds": [0.0, 0.02, 0.0, 0.0], "other_optical_frequencies_cm-1": [], "highest_polar_longitudinal_frequency_cm-1": 438}, "measured": ["Measured: electronic permittivity 6.8 (3R, along c, 77 K, derived from reflectance at 0.83 um, liquid-nitrogen temperature).", "Measured: electronic permittivity 6.8 (3R, along c, from reflectance at 0.83 um, at liquid-nitrogen temperature).", "Measured: electronic permittivity 19 (3R, in the basal plane, 298 K, derived from reflectance at 0.83 um).", "Measured on WS2 (P63/mmc): highest zone-centre phonon 438.3 cm⁻¹ (powder, 300 K, infrared reflectance).", "Measured on WS2 (P63/mmc): highest zone-centre phonon 438 cm⁻¹ (at 300 K, by infrared reflectance, on a pressed pellet).", "Measured on WS2 (P63/mmc): refractive index 3.75 (at 1550 nm, in the basal plane, spectroscopic ellipsometry).", "Measured on WS2 (layered, uniaxial, P63/mmc): refractive index 2.44 (at 1550 nm, along c, spectroscopic ellipsometry).", "Measured on WS2 (P63/mmc): size of the birefringence 1.31 (roughly, optically negative, for light of 1,550 nm, by spectroscopic ellipsometry, on exfoliated multilayer flakes)."], "structure": {"cell": {"a": 3.172, "c": 18.713}, "sites": [["W", "3a", 0, 0, 0], ["S", "3a", 0, 0, 0.2499], ["S", "3a", 0, 0, 0.4168]], "relaxed_in": "r²SCAN+rVV10", "starting_structure": "a measured one from the Crystallography Open Database"}, "ground_state": {"method": "r²SCAN+rVV10", "program": "dft", "energy_above_hull_meV_per_atom": 0, "magnetic_order": "none"}, "notes_on_the_results": {"notes": ["The lowest optical vibration's kinetic energy is 100% S, and the highest one's 74% S and 26% W."]}, "run_times": {"this_property": ["r²SCAN+rVV10 finite-difference Γ-point phonons with their ground state (3 atoms, 338 k-points): 88 s on 4 vCPUs (AMD EPYC).", "r²SCAN DFPT permittivity and Born charges with their ground state (3 atoms, 338 k-points, 2,704-point k-mesh for the field's response in a reduced basis): 98 s on 16 vCPUs (AMD EPYC).", "Together these used 32 vCPU-minutes."]}}